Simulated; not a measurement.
{"formula": "Y2PdPt3Ge4", "space_group": "P-4m2", "property": "plasma frequency and Fermi velocity", "method": {"name": "r²SCAN", "program": "The DFT code and BoltzTraP2 26.3.1", "known_error": "In our tests on 28 metals, its plasma frequencies missed the measured ones by 13% in the median and were mostly too high, most of all in the magnets Fe and FeSn, at 1.7 and 2.6 times the measured."}, "notes": ["BoltzTraP2 interpolated the bands from 288 irreducible k-points. The sums over the Fermi surface are at 300 K, without spin–orbit coupling. The plasma frequency is Drude's, unscreened. All electrons are taken to have one mean free path λ, which isn't calculated. Correlations that make electrons heavier are left out."], "structure": {"cell": {"a": 4.28, "c": 10.043}, "sites": [["Y", "2g", 0, 0.5, 0.2498], ["Pd", "1a", 0, 0, 0], ["Pt", "1b", 0.5, 0.5, 0], ["Pt", "2g", 0, 0.5, 0.6265], ["Ge", "1c", 0.5, 0.5, 0.5], ["Ge", "1d", 0, 0, 0.5], ["Ge", "2g", 0, 0.5, 0.8683]], "relaxed_in": "r²SCAN", "starting_structure": "a calculated one from the Alexandria database"}, "values": {"plasma_frequency_eV": 4.66, "rms_fermi_velocity_1e5_m_per_s": 5.53, "resistivity_times_mean_free_path_1e-16_ohm_m2": 13.3, "lowest_plasma_frequency_eV": 3.13, "highest_plasma_frequency_eV": 5.27, "resistivity_times_mean_free_path_along_best_axis_1e-16_ohm_m2": 10.6, "resistivity_times_mean_free_path_along_worst_axis_1e-16_ohm_m2": 26.7}, "ground_state": {"method": "r²SCAN", "program": "dft", "energy_above_hull_meV_per_atom": 4, "magnetic_order": "none"}, "notes_on_the_results": {"notes": ["The plasma frequency is 5.27 eV in the ab plane and 3.13 along c, with a root mean square of 4.66. On their own k-mesh, these sums have 0.50 states per eV and atom at the Fermi level.", "The resistivity times λ is 10.6 × 10⁻¹⁶ Ω m² in the ab plane and 26.7 along c, with a harmonic mean of 13.3."]}, "run_times": {"this_property": ["r²SCAN single point with band energies (10 atoms, 256 k-points, bands at 50 k-points): 23 s on 4 vCPUs (AMD EPYC).", "r²SCAN single point with band energies, 4 runs (10 atoms, 256 k-points): from 13 s (bands at 126 k-points) to 29 s (bands at 320 k-points) on 16 vCPUs (AMD EPYC), summing to 94 s.", "BoltzTraP2, band interpolation and Boltzmann transport, 3 runs (10 atoms, 6 bands): from 4 s (50 irreducible k-points) to 5 s (288 irreducible k-points) on 4 vCPUs (AMD EPYC), summing to 13 s.", "Together these used 27 vCPU-minutes."]}}